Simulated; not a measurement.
{"formula": "LiBH4", "space_group": "Pnma", "property": "relaxed structure and ground state", "method": {"name": "PBE", "program": "VASP 6.6.1", "in_general": "The crystal is relaxed with density functional theory in VASP, a plane-wave PAW code, using PBE, a GGA functional, with spin. DFT starts from a learned potential's guess (PET-MAD or PET-OMat) where that lies near the starting structure, and from the starting structure too where the guess goes far. A few collinear magnetic orders are tried wherever a moment survives, and the relaxation keeps the starting symmetry unless such an order lowers it. All this is at 0 K, for perfectly ordered crystals, without zero-point energy, spin–orbit coupling, a Hubbard U or long-range dispersion forces. VASP gives the energies, forces and stresses, and our own optimiser moves the atoms and the cell, with the stress corrected for the finite cutoff."}, "values": {"volume_Å3_per_atom": 8.83, "density_g_per_cm3": 0.68, "formation_energy_eV_per_atom": -0.338, "band_gap_eV": 7.02, "least_direct_gap_eV": 7.02, "magnetic_order": "none"}, "structure": {"cell": {"a": 7.289, "b": 4.39, "c": 6.626}, "sites": [["Li", "4c", 0.156, 0.25, 0.1126], ["B", "4c", 0.3125, 0.25, 0.4224], ["H", "4c", 0.4051, 0.25, 0.2673], ["H", "4c", 0.4113, 0.25, 0.5718], ["H", "8d", 0.2128, 0.0255, 0.4217]], "relaxed_in": "PBE", "starting_structure": "a calculated one from the Materials Project", "before_relaxation": {"space_group": "Pnma", "cell": {"a": 6.951, "b": 4.338, "c": 6.62}, "sites": [["Li", "4c", 0.1598, 0.25, 0.1091], ["B", "4c", 0.3035, 0.25, 0.4283], ["H", "4c", 0.3998, 0.25, 0.2741], ["H", "4c", 0.4082, 0.25, 0.5756], ["H", "8d", 0.199, 0.0253, 0.4274]]}}, "notes_on_the_results": {"notes": ["Relaxed LiBH₄: space group Pnma, 24 atoms in the primitive cell, 8.83 Å³ per atom, 0.68 g/cm³", "Neighbours: Li has 9 H at 1.99 to 2.31 Å. B has 4 H (3 at 1.22 and 1 at 1.23 Å). H1 has 1 B at 1.23 Å and 2 Li at 1.99 and 2.08 Å. H2 has 1 B at 1.22 Å and 3 Li (1 at 2.16 and 2 at 2.27 Å). H3 has 1 B at 1.22 Å and 2 Li at 1.99 and 2.31 Å. The shortest Li–B distance is 2.35 Å and Li–Li 3.49 Å.", "Formation energy: −0.338 eV per atom, from bcc Li (space group Im-3m), α-rhombohedral B (space group R-3m) and H₂ molecules.", "Magnetism: no moments survive from a start with parallel spins.", "Band gap (PBE): 7.02 eV, direct, at Γ. The conduction bands are as low at a point near k = (0, 0, 0.42), to within 0.01 eV. Here k is in the reciprocal axes of the conventional cell."]}, "run_times": {"this_calculation": ["VASP, PBE single point, 2 runs (24 atoms): 20 s (90 k-points) and 37 s (24 k-points, spin-polarised, light settings) on 32 vCPUs (AMD EPYC).", "The learned potential PET-OMat, finite-difference Hessian to precondition DFT's relaxation (24 atoms): 10 s on 4 vCPUs (Intel Xeon).", "VASP, PBE relaxation (24 atoms, 24 k-points, 3 steps): 45 s on 32 vCPUs (AMD EPYC).", "VASP, PBE single point with band energies (24 atoms, 48 k-points, bands at 95 k-points): 36 s on 32 vCPUs (Intel Xeon).", "Together these used 74 vCPU-minutes."]}}